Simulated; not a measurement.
{"property": "migration barrier of a dopant or an impurity", "host": "Ge", "host_structure": "diamond-cubic", "guest": "Ca", "defect": "interstitial Ca", "charge": 2, "unpaired_electrons": 0, "choice_of_charge": "Only this charge was tried. It needn't be the stable one at a given Fermi level.", "definition": "The highest point of the lowest path that was found on which the guest can travel without end in at least one direction, counted from the defect's lowest form (a form is a relaxed local minimum), at a fixed charge and spin. As for diffusion in equilibrium, the path needn't pass through that form, though a guest that starts there has to get out of it first. The guest may take a host atom's site while that atom stays beside it (within 3.3 Å for the lowest form, unless the path has a lower one, and about 4.7 Å on the way, or 0.3 Å more in the larger cell). It leaves out the energy to form the defect, and any trapping at others.", "method": "Plane-wave PAW DFT in our DFT code, on the host's r²SCAN lattice, with the supercell fixed and all atoms free. Forms were relaxed from many starts and joined by climbing-image elastic bands, in r²SCAN at 420 eV, in 64 sites with 2×2×2 k-points. The search then went on from its low forms and hops in 216 sites with one mean-value k-point. In all it took 32 relaxations and 9 bands in r²SCAN. r²SCAN's barrier is from single points on the deciding structures, at 520 eV with 2×2×2 k-points. HSE06's adds to each of those the change from r²SCAN to HSE06 in the 64-site cell, where both relaxed the forms and the bands. HSE06 had no search of its own. The barrier has no spin polarisation. Single points at 420 eV, with the searches' k-points, then tested the lowest form and the highest saddle against r²SCAN's triplet and, if that lay under 2.5 eV above, against a start with opposite spins. Warnings about magnetism can come from those. A charged cell has a uniform background, and no correction, which would nearly cancel in a barrier. There is no zero-point, thermal, spin–orbit or added dispersion term.", "known_errors": "Against measured barriers of interstitials, r²SCAN missed 13 in covalent semiconductors, mostly silicon, by 0.11 eV on average (at worst 0.75 too low); 5 of H, Li and He in TiO₂, SnO₂ and In₂O₃ by 0.42 eV on average (at worst 1.15 too low); and 10 loosely measured ones, most in nitrides, by 0.43 eV on average (at worst 1.15 too low). HSE06 did about as well. None was of a halogen or in HfO₂, ZrO₂ or Al₂O₃, and a measured barrier can include trapping or be along a harder direction. The search can miss a lower form or path. A second one, with other random starts and twice the effort, moved 3 of 97 barriers by over 0.1 eV. VASP, on the same structures, came within 0.02 eV of 18 r²SCAN barriers of closed-shell defects in hosts with a gap, on average, and 0.11 at worst.", "migration_barrier_eV": {"r2SCAN": 1.41, "HSE06": 1.45}, "r2SCAN_barrier_is_for_travel": "in all three dimensions", "directions": {"about": "These are r²SCAN's as relaxed, and those by extent count from form A. Directions and planes are in the conventional cell, and stand for their equivalents, which together may span more dimensions than one path does. All but the lowest had a lighter search, and so are upper bounds.", "r2SCAN_barriers_by_extent_of_travel_eV": {"in all three dimensions": 1.42}}, "path": {"about": "Structures and energies here are r²SCAN's as relaxed, before the final single points, and energies count from form A. A letter stands for all of a form's copies by symmetry, and a hop may be taken either way. Up to five of the lowest forms are listed, with those on the path. Other atoms than those named may lie well off their sites.", "forms": {"A": {"r2SCAN_energy_eV": 0.0, "is": "Ca between the sites. Nearest to the guest are 4 Ge at 2.68 Å and 6 Ge at 2.94 to 2.95 Å."}}, "hops": [{"hop": 1, "between": ["A", "A"], "largest_moves": "Ca by 2.5 Å", "r2SCAN_energies_along_it_eV": [0.0, 0.54, 1.42, 0.97, 0.21, 0.01], "is_the_highest": true}], "a_sequence_of_hops_that_repeats": [1], "at_the_highest_saddle": "Nearest to the guest are 6 Ge at 2.66 to 2.67 Å."}, "r2SCAN_as_relaxed_by_sites_in_the_supercell_eV": {"64": 1.47, "216": 1.42, "64, for the larger cell's form and saddle": 1.48}, "structures": {"about": "The cells are the host's r²SCAN ones. The atoms are those within 4.5 Å of the guest, in Å from it, as r²SCAN relaxed them. The saddle needn't lie beside the lowest form.", "space_group": "Fd-3m (227)", "conventional_cell_ang": [[5.675, 0.0, 0.0], [0.0, 5.675, 0.0], [0.0, 0.0, 5.675]], "supercell_ang": [[0.0, -17.025, 0.0], [-17.025, 0.0, 0.0], [0.0, 0.0, -17.025]], "lowest_form": ["Ca 0.00 0.00 0.00", "Ge 1.55 1.54 1.55", "Ge 1.55 -1.55 -1.54", "Ge -1.54 -1.55 1.55", "Ge -1.55 1.55 -1.55", "Ge -2.94 0.00 0.00", "Ge 0.00 2.94 0.00", "Ge 0.00 0.00 -2.94", "Ge 0.00 0.00 2.94", "Ge 0.00 -2.94 0.00", "Ge 2.95 0.00 0.00"], "highest_saddle": ["Ca 0.00 0.00 0.00", "Ge 0.84 -2.38 -0.83", "Ge -0.84 -0.83 -2.38", "Ge 0.84 0.83 2.38", "Ge -0.84 2.38 0.83", "Ge 2.39 -0.84 0.84", "Ge -2.39 0.84 -0.84", "Ge -2.08 -2.08 2.08", "Ge 2.08 2.08 -2.08", "Ge -0.69 -0.69 3.59", "Ge 0.69 3.59 -0.69", "Ge -0.69 -3.59 0.69", "Ge -3.59 -0.69 0.69", "Ge 3.59 0.69 -0.69", "Ge 0.69 0.69 -3.59"]}, "warnings_in_any_run_including_those_set_aside": {"cutoff_below_recommended": "The cutoff of 420 eV is below the recommended 500 eV.", "lost_moment": "An atom or the cell lost its initial magnetic moment."}, "run_times": ["a first look at one charge, with several r²SCAN relaxations side by side, in our DFT code (65 atoms): 405 s on 16 vCPUs (AMD EPYC).", "a stretch of the search, which is many r²SCAN relaxations and elastic bands, in our DFT code (65 atoms): 3,136 s on 16 vCPUs (AMD EPYC).", "r²SCAN single point, in our DFT code, 2 runs (65 atoms): 65 to 87 s each on 16 vCPUs (AMD EPYC).", "a stretch of the search, which is many r²SCAN relaxations and elastic bands, in our DFT code (217 atoms): 2,632 s on 32 vCPUs (AMD EPYC).", "r²SCAN single point, at the higher cutoff and on the finer mesh, in our DFT code, 2 runs (217 atoms): 639 to 750 s each on 16 vCPUs (AMD EPYC).", "relaxations in r²SCAN and then in HSE06, in our DFT code (65 atoms): 304 s on 16 vCPUs (AMD EPYC).", "elastic bands in r²SCAN and then in HSE06, with their ends' relaxations, in our DFT code (65 atoms): 1,118 s on 16 vCPUs (AMD EPYC).", "HSE06 single point, in our DFT code (65 atoms): 316 s on 16 vCPUs (AMD EPYC).", "r²SCAN single points that test a closed shell against spin-polarised states, in our DFT code (217 atoms): 709 s on 32 vCPUs (AMD EPYC).", "r²SCAN and HSE06 single points that test a closed shell against spin-polarised states, in our DFT code, 2 runs (65 atoms): 1,623 to 1,655 s each on 16 vCPUs (AMD EPYC)."]}